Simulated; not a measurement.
{"formula": "Mo2AlC", "space_group": "R3m", "property": "electric field gradients and quadrupole couplings", "method": {"name": "r²SCAN", "program": "dft", "known_error": "In our tests on 74 crystals, 83 quadrupole couplings of various elements lay typically 10% from the measured ones, and within 25% four times in five, though small ones can be far off."}, "notes": ["The gradients are for atoms at rest. Vzz is the tensor's principal value of largest size. A coupling is the size of eQVzz/h, for the isotope's tabulated quadrupole moment Q (Stone, IAEA, INDC(NDS)-0833, 2021). A site's number counts its element's sites in the structure's order."], "caution": "Some of these results are doubtful; see the notes after them.", "values": {"sites": {"Mo1": {"Vzz_1e21_V_per_m2": 1.79, "asymmetry": 0.0, "isotope": "95Mo", "quadrupole_coupling_size_MHz": 0.951, "highest_NQR_line_MHz": 0.285}, "Mo2": {"Vzz_1e21_V_per_m2": 1.86, "asymmetry": 0.0, "isotope": "95Mo", "quadrupole_coupling_size_MHz": 0.991, "highest_NQR_line_MHz": 0.297}, "Al": {"Vzz_1e21_V_per_m2": -4.07, "asymmetry": 0.0, "Vzz_axis": "along c", "isotope": "27Al", "quadrupole_coupling_size_MHz": 14.4, "highest_NQR_line_MHz": 4.33}, "C": {"Vzz_1e21_V_per_m2": -0.03}}}, "structure": {"cell": {"a": 3.004, "c": 20.296}, "sites": [["Mo", "3a", 0, 0, 0], ["Mo", "3a", 0, 0, 0.2145], ["Al", "3a", 0, 0, 0.4394], ["C", "3a", 0, 0, 0.6071]], "relaxed_in": "r²SCAN", "starting_structure": "a calculated one from the Alexandria database"}, "ground_state": {"method": "r²SCAN", "program": "dft", "energy_above_hull_meV_per_atom": 77, "magnetic_order": "none"}, "notes_on_the_results": {"notes": ["By Löwdin's projections, Al's p orbital along the axis of Vzz holds 0.92 electrons, and the two across it 0.65 each on average. These counts move charge from anions to cations, so they compare only between sites with like neighbours, and to about 0.03 electron. In our tests such counts followed large changes of a gradient, but not always those of about 10%.", "At Mo1, Mo2 and C, a coarser mesh of k-points may change the gradient by up to a quarter, or by 0.04 × 10²¹ V/m² where it is small.", "At C the asymmetry comes out as 0.00. Only Vzz is given as a value, and it shows only that the gradient is near zero, since in a metal so small a one may be mostly the k-mesh's noise.", "The remaining notes are on the crystal's structure and ground state.", "Another structure of this formula, one built by analogy with a form of Mo₂GaC, in space group P6_3/mmc, lies 12 meV per atom below the crystal."]}, "run_times": {"this_property": ["r²SCAN single point with electric field gradients (4 atoms, 21,600 k-points): 17 s on 16 vCPUs (AMD EPYC).", "r²SCAN single point with electric field gradients (4 atoms, 7,744 k-points): 26 s on 4 vCPUs (AMD EPYC).", "r²SCAN single point (4 atoms, 4,624 k-points): 26 s on 4 vCPUs (AMD EPYC).", "Together these used 8.0 vCPU-minutes."]}}